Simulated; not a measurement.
{"formula": "SrGa4", "space_group": "I4/mmm", "property": "optical response and colour of a metal", "method": {"name": "r²SCAN", "program": "dft", "known_error": "In our tests on 21 metals, its reflectance near 633 nm missed the measured one by 4 percentage points in the median, but by 19 to 28 in copper, TiN and AuAl₂, and in an earlier test by 38 in VN."}, "notes": ["The spectrum is that of independent particles, without local fields or spin–orbit coupling. The free electrons' damping isn't calculated, but taken as 0.1 eV. The transitions between bands are smeared by 0.1 eV, and their lifetimes, which would smooth peaks and dips, are left out.", "A reflectance is a flat surface's at normal incidence, and the colour is that of its mirror reflection in daylight. They and ε are means over polarisations. The film is free-standing and has that mean ε, and the sunlight is AM1.5G. The sphere is far smaller than the wavelength, and a value for a range is a mean over photon energy.", "The lowest plasmon is taken as the first energy at which ε₁ rises through zero with an ε₂ under 2, or under 5 if that zero is sharp. The strongest peak of energy loss can lie far higher. Over 8 eV ε₁ often grazes zero, so the plasmon can be many eV wide, and another zero could have counted. Its energy hasn't been tested against measurement."], "values": {"unscreened_plasma_energy_of_free_electrons_eV": 4.84, "least_unscreened_plasma_energy_over_polarisations_eV": 2.92, "polarisation_of_plasmon_and_onset": "across c", "lowest_plasmon_eV": 13.23, "interband_onset_eV": null, "reflectance_percent": {"450 nm": 60, "550 nm": 58, "633 nm": 57, "650 nm": 58}, "permittivity_at_633_nm": {"ε1": 3.0, "ε2": 27}, "interband_ε2": {"0.5 eV": 42, "0.75 eV": 30, "1 eV": 18, "1.25 eV": 16, "1.5 eV": 22, "2 eV": 27, "3 eV": 23, "5 eV": 5.3}, "colour_CIELAB": {"L*": 81, "a*": 1, "b*": -2, "C*": 2}, "sunlight_absorbed_by_an_opaque_piece_percent": 38, "daylight_through_a_10_nm_film_percent": 16, "width_of_hyperbolic_range_eV": 0.21, "absorption_of_a_small_sphere_in_water_um2_per_um3": {"400 to 700 nm": 10, "700 to 1350 nm": 4.6}, "mean_interband_ε2_from_800_to_2500_nm": 23}, "structure": {"cell": {"a": 4.423, "c": 10.695}, "sites": [["Sr", "2a", 0, 0, 0], ["Ga", "4d", 0, 0.5, 0.25], ["Ga", "4e", 0, 0, 0.3825]], "relaxed_in": "r²SCAN", "starting_structure": "a measured one from the Crystallography Open Database"}, "ground_state": {"method": "r²SCAN", "program": "dft", "energy_above_hull_meV_per_atom": 0, "magnetic_order": "none"}, "notes_on_the_results": {"notes": ["The free electrons' plasma energy is 4.84 eV (5.6 across c and 2.9 along c). The plasmon is given for light polarised across c, where the crystal conducts best. That polarisation's ε₁ first rises through zero at 1.57 eV, but with an ε₂ of 19 that is too damped to count as a plasmon. The lowest zero that is sharp, or has little loss, is the plasmon at 13.23 eV.", "Up to 8 eV, the mean ε₂ of the transitions between bands has a local peak of 28 at 1.8 eV. For light polarised across c, the ε₂ of the transitions between bands is already over 1 at 0.3 eV, the lowest energy that is looked at, so no onset is given. A clear window, in which it stays under 1 just above the plasmon, is looked for only where the plasmon lies under 5 eV.", "At 633 nm, by axis, ε is −0.17 + 24i across c and 9.4 + 33i along c.", "The absorption of a small sphere of it in water has no strong, clear peak between 0.5 and 5 eV, but rises to 73 μm² per μm³ by 5 eV. The sphere's plasmon needs ε₁ near −3.5 and a small ε₂.", "From 0.86 eV to 1.07 eV the crystal is hyperbolic: ε₁ is negative for one polarisation and positive for another, and in both larger in size than ε₂. The loss matters least at 0.91 eV, where ε is −41 + 30i across c and 14 + 10i along c. Its lower end is set by the positive ε₁, where ε is 12 + 12i along c. Its upper end is set by the negative ε₁, where ε is −25 + 25i across c."]}, "run_times": {"this_property": ["r²SCAN single point with independent-particle optics (5 atoms, 576 k-points, 36 empty bands): 3.1 min on 4 vCPUs (Intel Xeon)."]}}